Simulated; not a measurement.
{"formula": "CaTiSiO5", "space_group": "C2/c", "property": "the elastic constants, and the bulk, shear and Young's moduli", "method": {"name": "small strains, starting from the crystal as relaxed in SCAN", "program": "VASP 6.6.1", "run_in": "SCAN", "as_run": ["VASP strained the relaxed crystal, in SCAN."], "by_quantity": ["bulk modulus: SCAN, Hill's mean"], "in_general": "The cell is strained slightly along each independent direction, its atoms are relaxed, and the elastic constants are read from the stresses, in the ground state's own method and magnetic order. The moduli are Hill's means for a dense polycrystal at 0 K. They say how a perfect crystal gives at first, and nothing of when it yields or breaks. Our DFT code, VASP or ABINIT gives the forces and stresses, and our own scripts fit the constants to them. Outside our DFT code they also relax the atoms, and they correct VASP's stress for its cutoff."}, "notes": ["VASP strained the relaxed crystal, in SCAN."], "structure": {"cell": {"a": 6.556, "b": 8.679, "c": 7.019, "beta": 113.79}, "sites": [["Ca", "4e", 0, 0.3295, 0.25], ["Ti", "4a", 0, 0, 0], ["Si", "4e", 0, 0.6807, 0.25], ["O", "4e", 0, 0.0703, 0.25], ["O", "8f", 0.1015, 0.2128, 0.6168], ["O", "8f", 0.1851, 0.4357, 0.9105]], "relaxed_in": "SCAN", "starting_structure": "a calculated one from the Materials Project"}, "values": {"bulk_modulus_in_GPa": 135, "shear_modulus_in_GPa": 74, "Young's_modulus_in_GPa": 188}, "notes_on_the_results": {"notes": ["Elastic constants in GPa (atoms relaxed under strains of about 1%, x along a and y in the plane of a and b): C₁₁ = 202, C₁₂ = 82.4, C₁₃ = 60.8, C₂₂ = 334, C₂₃ = 92.3, C₃₃ = 257, C₄₄ = 49.8, C₅₅ = 107, C₆₆ = 69.5, C₁₅ = 47.1, C₂₅ = 8.3, C₃₅ = −16.4, C₄₆ = 22.5.", "A polycrystal, by Hill's mean: bulk modulus 135 GPa, shear modulus 74.3 GPa, Young's modulus 188 GPa, Poisson's ratio 0.27."]}, "run_times": {"this_calculation": ["The learned potential PET-OMat, finite-difference Hessian to precondition DFT's relaxation, 9 runs (16 atoms): 9 to 13 s each on 4 vCPUs (Intel Xeon), summing to 98 s.", "VASP, SCAN relaxation in a fixed cell for the elastic constants, 9 runs (16 atoms, 96 k-points): from 5.2 min (4 steps) to 14 min (9 steps) on 16 vCPUs, summing to 74 min.", "Together these used 20 vCPU-hours."]}}